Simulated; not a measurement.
{"material": "BaPtSi", "space_group": "P2_13 (198)", "method": "Plane-wave PAW DFT in our DFT code, on a perfect, fully ordered crystal, which may really be disordered, or stable only at another pressure or temperature. The main method, r²SCAN, relaxed it at 0 K within its space group, and searched its primitive cell for a lower electronic or magnetic state. Its Fermi surface is in r²SCAN, PBEsol, LAK (the meta-GGA of Lebeda, Aschebrock and Kümmel), HSE06 and r²SCAN with spin–orbit coupling, all from that structure and any moments, with no further search. Spin–orbit coupling is left out unless it's named. The interpolated bands were cut into sheets at a row of energies, for a thermal mean at 295 K, and Chambers's formula was summed over the electrons' semiclassical orbits on them, without magnetic breakdown. Except in any section on phonons, the scattering isn't calculated. Every state is assumed to have either the same mean free path λ or the same relaxation time, whose size then cancels from the weak-field Hall coefficient.", "definitions": "The Hall tensor R is that of E = (R B) × J, and is negative for electrons. Its mean is a third of its trace. The Hall density is 1/|eR|, from that mean, and counts the carriers only for a single round pocket. ρλ is the resistivity times an equal path, and its mean is that of the mean conductivity. The Hall mobility is the size of the mean R over the mean resistivity, so in an anisotropic metal it mixes directions. It's left out where the anisotropy is extreme, or puts it above the mobility for every choice of axes. The ballistic conductance is per area of the named plane. x lies along a, y in the plane of a and b, and z at right angles to both.", "tests": "Our tests, as shares of a Hall tensor's largest component (or of 0.5e-10 m³/C, if that is more), for assumed scattering: in the main method, finer meshes and sheets moved about 4,000 metals' tensors at 0 K by a median 0.3%, about one in 100 by over 10%, and the worst by 56%. Our own sum over the triangles stands in for the orbits where the usual sheets failed, where ρλ differs over tenfold between directions, or where the tensors at 0 and 295 K lie very far apart. In PBEsol, VASP with BoltzTraP2 repeated 131 cells of up to 8 atoms within a median 2.5% for equal paths and 5% for equal times, though a tenth were over about 20% off, and the worst 73%. The finer settings moved the mean transverse magnetoresistance at 100 T nm by a median 0.3% of itself and up to 20%, where it's over 0.001%. HSE06's k-mesh is twice as coarse as the others', and neither it nor the phonons' meshes were tested.", "lab_check": "Our Hall coefficients missed their lab check, which was fixed beforehand for equal paths. In 15 nonmagnetic compounds at room temperature, two of them silicides and none an aluminide, the main method's differed from the measured ones by a median 59%, with one sign wrong, and 5 of 14 elements' signs were wrong too. For equal times the compounds' differed by 57%, with no sign wrong. With the phonons' own scattering they differed by 39%, with no sign wrong, in the 14 that gave a value. Most of the measurements are of films or were read off figures, and three doubtful ones were left out. Other studies of three of our worst misses, which we looked for only afterwards, differ from those used by up to tenfold and lie nearer to ours, so these figures may overstate our errors up to twofold.", "series": ["Crystals in P2_13 with 4 Pt, 4 Si and 4 X in the primitive cell: Hall coefficients", "Crystals in P2_13 with 4 Ba, 4 Pt and 4 X in the primitive cell: Hall coefficients"], "with_the_phonons'_scattering": "Its phonons weren't calculated, so its stability is unchecked too.", "Hall_coefficient_at_295_K_for_assumed_scattering_1e-10_m3_C": {"r²SCAN": {"equal_mean_free_paths": 13.5, "equal_relaxation_times": 12.8}, "PBEsol": {"equal_mean_free_paths": 13.8, "equal_relaxation_times": 13.6}, "LAK": {"equal_mean_free_paths": 13.5, "equal_relaxation_times": 12.7}, "HSE06": {"equal_mean_free_paths": 14.2, "equal_relaxation_times": 10.8}, "r²SCAN with spin–orbit coupling": {"equal_mean_free_paths": 13.4, "equal_relaxation_times": 10.6}}, "its_mean_for_equal_paths": {"sign": "All 5 methods with a value have it positive, though they share that assumption.", "range_across_methods_1e-10_m3_C": 0.8, "as_percent_of_their_mean_size": 5.8}, "from_that_mean": {"r²SCAN": {"sign": "as of holes", "Hall_density_1e22_per_cm3": 0.463, "Hall_density_per_atom": 0.115, "Hall_mobility_for_each_nm_of_path_cm2_V_s": 3.15}, "PBEsol": {"sign": "as of holes", "Hall_density_1e22_per_cm3": 0.452, "Hall_density_per_atom": 0.112, "Hall_mobility_for_each_nm_of_path_cm2_V_s": 3.19}, "LAK": {"sign": "as of holes", "Hall_density_1e22_per_cm3": 0.462, "Hall_density_per_atom": 0.115, "Hall_mobility_for_each_nm_of_path_cm2_V_s": 3.15}, "HSE06": {"sign": "as of holes", "Hall_density_1e22_per_cm3": 0.441, "Hall_density_per_atom": 0.109, "Hall_mobility_for_each_nm_of_path_cm2_V_s": 3.21}, "r²SCAN with spin–orbit coupling": {"sign": "as of holes", "Hall_density_1e22_per_cm3": 0.467, "Hall_density_per_atom": 0.116, "Hall_mobility_for_each_nm_of_path_cm2_V_s": 2.91}}, "by_band_in_r²SCAN_for_equal_paths": {"about": "The bands near the Fermi level, upwards in energy, but for those with next to no part. Two that a screw axis sticks together on a face of the zone count as one.", "bands": [{"percent_of_the_conductivity": 12.3, "part_of_the_mean_Hall_coefficient_1e-10_m3_C": 6.16}, {"percent_of_the_conductivity": 50.2, "part_of_the_mean_Hall_coefficient_1e-10_m3_C": 15.0}, {"percent_of_the_conductivity": 37.5, "part_of_the_mean_Hall_coefficient_1e-10_m3_C": -7.65}]}, "magnetoresistance": {"about": "The rise of the resistivity in a field, in % and to no finer than 0.001, for equal paths. It depends only on the field times the path. A mean is over fields and currents along x, y and z. These values have no lab check.", "transverse_mean": {"r²SCAN": {"100 T nm": 0.87, "1000 T nm": 46.0}, "PBEsol": {"100 T nm": 0.9, "1000 T nm": 47.0}, "LAK": {"100 T nm": 0.87, "1000 T nm": 46.0}, "HSE06": {"100 T nm": 0.95, "1000 T nm": 47.0}, "r²SCAN with spin–orbit coupling": {"100 T nm": 1.3, "1000 T nm": 50.0}}, "longitudinal_mean": {"r²SCAN": {"100 T nm": 0.42, "1000 T nm": 15.0}, "PBEsol": {"100 T nm": 0.42, "1000 T nm": 14.0}, "LAK": {"100 T nm": 0.42, "1000 T nm": 15.0}, "HSE06": {"100 T nm": 0.51, "1000 T nm": 16.0}, "r²SCAN with spin–orbit coupling": {"100 T nm": 0.4, "1000 T nm": 8.5}}}, "Fermi_surface": {"r²SCAN": {"rho_lambda_1e-16_ohm_m2": 42.8, "mean_speed_1e5_m_s": 5.31, "ballistic_conductance_1e15_S_m2": {"(001)": 0.169, "(110)": 0.177, "(111)": 0.18}}, "PBEsol": {"rho_lambda_1e-16_ohm_m2": 43.3, "mean_speed_1e5_m_s": 4.9, "ballistic_conductance_1e15_S_m2": {"(001)": 0.168, "(110)": 0.175, "(111)": 0.178}}, "LAK": {"rho_lambda_1e-16_ohm_m2": 42.9, "mean_speed_1e5_m_s": 5.4, "ballistic_conductance_1e15_S_m2": {"(001)": 0.168, "(110)": 0.177, "(111)": 0.18}}, "HSE06": {"rho_lambda_1e-16_ohm_m2": 44.1, "mean_speed_1e5_m_s": 6.09, "ballistic_conductance_1e15_S_m2": {"(001)": 0.163, "(110)": 0.172, "(111)": 0.175}}, "r²SCAN with spin–orbit coupling": {"rho_lambda_1e-16_ohm_m2": 45.9, "mean_speed_1e5_m_s": 4.91, "ballistic_conductance_1e15_S_m2": {"(001)": 0.157, "(110)": 0.165, "(111)": 0.168}}}, "at_0_K": {"Hall_coefficient_1e-10_m3_C": {"r²SCAN": {"equal_mean_free_paths": 13.6, "equal_relaxation_times": 12.9}, "PBEsol": {"equal_mean_free_paths": 13.9, "equal_relaxation_times": 13.8}, "LAK": {"equal_mean_free_paths": 13.6, "equal_relaxation_times": 12.9}, "HSE06": {"equal_mean_free_paths": 14.2, "equal_relaxation_times": 11.0}, "r²SCAN with spin–orbit coupling": {"equal_mean_free_paths": 13.5, "equal_relaxation_times": 10.9}}, "largest_change_of_a_component_with_finer_meshes_and_sheets_in_r²SCAN": {"equal_mean_free_paths": {"1e-10_m3_C": 0.015, "percent_of_the_largest_component": 0.1}, "equal_relaxation_times": {"1e-10_m3_C": 0.006, "percent_of_the_largest_component": 0.0}}}, "copper_calculated_likewise": {"Hall_coefficient_at_295_K_1e-10_m3_C": {"with_the_phonons'_scattering": {"r²SCAN": -0.399, "PBEsol": -0.389, "RPBE": -0.477}, "equal_mean_free_paths": {"r²SCAN": -0.357, "PBEsol": -0.358, "LAK": -0.35, "HSE06": -0.375}, "equal_relaxation_times": {"r²SCAN": -0.452, "PBEsol": -0.453, "LAK": -0.444, "HSE06": -0.472}}, "transverse_magnetoresistance_at_100_T_nm_percent": {"r²SCAN": 0.027, "PBEsol": 0.027, "LAK": 0.027, "HSE06": 0.028}}, "structure_in_r²SCAN": {"conventional_cell": {"lengths_A": [6.6773, 6.6773, 6.6773], "angles_deg": [90.0, 90.0, 90.0]}, "primitive_vectors_A": [[6.6773, 0.0, 0.0], [0.0, 6.6773, 0.0], [0.0, 0.0, 6.6773]], "fractional_sites": [["Ba", 0.3636, 0.3636, 0.3636], ["Ba", 0.1364, 0.6364, 0.8636], ["Ba", 0.6364, 0.8636, 0.1364], ["Ba", 0.8636, 0.1364, 0.6364], ["Pt", 0.0944, 0.0944, 0.0944], ["Pt", 0.4056, 0.9056, 0.5944], ["Pt", 0.9056, 0.5944, 0.4056], ["Pt", 0.5944, 0.4056, 0.9056], ["Si", 0.6527, 0.6527, 0.6527], ["Si", 0.8473, 0.3473, 0.1527], ["Si", 0.3473, 0.1527, 0.8473], ["Si", 0.1527, 0.8473, 0.3473]]}, "run_times": ["r²SCAN relaxation of the crystal, with a search for lower electronic states, in our DFT code (12 atoms): 325 s on 32 vCPUs (Intel Xeon).", "r²SCAN Fermi sheets at 295 K, with their orbits in a magnetic field, in our DFT code (12 atoms): 41 s on 16 vCPUs (AMD EPYC).", "r²SCAN Fermi sheets at 0 K, with their orbits in a magnetic field, in our DFT code, 2 runs (12 atoms): 23 to 43 s each on 16 vCPUs (AMD EPYC).", "PBEsol Fermi sheets at 295 K, with their orbits in a magnetic field, in our DFT code (12 atoms): 58 s on 16 vCPUs (Intel Xeon).", "PBEsol Fermi sheets at 0 K, with their orbits in a magnetic field, in our DFT code (12 atoms): 23 s on 16 vCPUs (AMD EPYC 9755).", "LAK Fermi sheets at 295 K, with their orbits in a magnetic field, in our DFT code (12 atoms): 33 s on 16 vCPUs (AMD EPYC).", "LAK Fermi sheets at 0 K, with their orbits in a magnetic field, in our DFT code (12 atoms): 34 s on 16 vCPUs (Intel Xeon).", "HSE06 Fermi sheets at 295 K, with their orbits in a magnetic field, in our DFT code (12 atoms): 72 s on 16 vCPUs (Intel Xeon).", "HSE06 Fermi sheets at 0 K, with their orbits in a magnetic field, in our DFT code (12 atoms): 92 s on 16 vCPUs (AMD EPYC 9755).", "r²SCAN with spin–orbit coupling Fermi sheets at 295 K, with their orbits in a magnetic field, in our DFT code (12 atoms): 156 s on 16 vCPUs (Intel Xeon).", "r²SCAN with spin–orbit coupling Fermi sheets at 0 K, with their orbits in a magnetic field, in our DFT code (12 atoms): 214 s on 16 vCPUs (Intel Xeon)."]}